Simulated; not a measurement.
{"film": "amorphous HfO₂", "guest": "V", "charge": "+3", "method": "Plane-wave PAW DFT in our DFT code, at Γ, in fixed periodic cells with one added atom of the guest. Many starts were proposed by a learned potential, and r²SCAN found every structure here, with a cutoff of 330 eV, coarse grids and a held total spin. Energies are single points at those structures, with a free spin and the program's search for lower electronic states, in r²SCAN, r²SCAN+rVV10 and PBEsol at 570 eV, and in HSE06 and DD-PBE0 at 510 eV. (The cutoffs are smooth, and the program's warnings quote their upper ends, 10% higher.) Another method may prefer another site, spin or path than r²SCAN's. DD-PBE0 is PBE0 with 1/ε∞ of exact exchange, here 0.23. A full shell with a wide gap was tested for a magnetic state only in r²SCAN. There is no spin–orbit coupling, and no thermal or zero-point term. A cell's highest filled and lowest empty Kohn–Sham levels are given where they lie at the guest, shifted for its images, which can put them outside the gap.", "cells": "The film is modelled by 6 periodic cells, with no surface, which were chosen from 12 for a low energy and a wide gap. First the learned potential PET-MAD-S 1.6 quenched them from the melt at a median rate of about 70 K/ps, with springs to keep hot anions from pairing. r²SCAN, in an earlier build of our DFT code, then aged each by keeping whichever of over 100 local disturbances lowered it, and r²SCAN+rVV10 relaxed it to zero stress. This record uses 4 of them.", "check_against_measurements": "This film and charge haven't been checked. In the method's main check, which it missed, singly charged ions' barriers in SiO₂ and As₂Se₃ were about a quarter too low. Six looser comparisons were from 56% too low to 31% too high, and four disputed or doubtful measurements were missed by factors of 2 to 9.", "known_errors": "Cells' barriers scatter by a median 21% of their mean. A missed chain leaves a barrier too high, and a missed site too low. Searched twice as hard from another seed, 11 barriers under 2.8 eV moved by a mean of 7% (37% at worst). Higher ones are usually too high: 11 moved by a mean of 12% (39% at worst), mostly downwards. The RPA, at r²SCAN's structures, differed from 113 full shells' barriers by a mean of 4%, and VASP's r²SCAN from 14 barriers by 1%. In cells four times as large, 9 barriers at charge +1 moved by a mean of 1.4%, and 3 other saddles weren't found again. Real films have rarer and deeper traps, and other defects, than a few small cells do.", "film_alone": {"atoms_in_a_cell": {"Hf": 36, "O": 72}, "density_g_per_cm3": 9.71, "r²SCAN_permittivity_at_Γ_as_a_median_of_three_cells": {"static": 19.0, "optical": 4.43}, "gap_at_Γ_eV": {"r²SCAN": 4.46, "r²SCAN+rVV10": 4.43, "PBEsol": 3.91, "HSE06": 5.57, "DD-PBE0": 6.14}}, "definitions": "A cell's barrier is the highest top on the lowest chain of hops found that takes the guest from its lowest site to a site at least 10 Å away, and counts from the lowest site. The search, in r²SCAN, pulled the guest from the low sites in many directions, ran elastic bands between some of them, converged the saddles that mattered, and relaxed to both sides of each. The other methods were run only at the first site and r²SCAN's one or two highest tops, so they can miss their own highest. It's that atom's own barrier, with no field and no other defect. The charge is the whole cell's, and the barrier has no correction for its images. The film's strain energy is that of its atoms as they stand, with the guest taken away, over the untouched film. Its lasting change compares the last site with the first, each emptied and relaxed. Two of the film's atoms count as bonded up to 0.33 Å over their covalent radii's sum, unless both are Si, Ge, B or P and they share two or more N, O or C neighbours. A bond is listed as broken or made only if their distance also changes by over 0.5 Å, and a metal's contacts with metals, Si or Ge aren't listed.", "this_charge's_mean_energy_over_the_stablest_at_mid-gap_eV": {"r²SCAN": 0.0, "HSE06": 0.0}, "methods_spread_percent_of_r²SCAN's": 12, "methods_agree_on_the_cells'_order": true, "by_cell": {"cell 1": {"search": "25 paths that a learned potential proposed, 414 pulls and 19 bands met 260 sites and 84 converged saddles, in 21,286 force calls, of which the last 4,887 gained little or nothing. It had gone on from a lower site that was found after it first ended.", "r²SCAN": {"lowest_site": {"film's_bonds_changed": {"broken": {"Hf–O": 6}, "made": {"Hf–O": 5}}, "neighbours_Å": "O 1.88, O 1.90, O 1.92, O 1.96, O 2.00, O 2.10", "guest's_Bader_charge_e": 1.86, "guest's_Hirshfeld_moment_μB": 1.6, "highest_filled_level": {"over_the_film's_valence_edge_eV": 1.46, "share_on_the_guest": 0.72}, "lowest_empty_level": {"over_the_film's_valence_edge_eV": 2.67, "share_on_the_guest": 0.69}, "film's_strain_energy_eV": 4.28}, "highest_top": {"distance_from_the_lowest_site_Å": 8.4, "film's_bonds_changed_since_then": {"broken": {"Hf–O": 9}, "made": {"Hf–O": 10}}, "neighbours_Å": "O 1.83, O 1.92, O 1.94, O 1.96, O 2.16, Hf 2.63, O 2.66", "guest's_Bader_charge_e": 1.81, "cell's_moment_μB": 2.0, "guest's_Hirshfeld_moment_μB": 1.61, "highest_filled_level": {"over_the_film's_valence_edge_eV": 1.48, "share_on_the_guest": 0.73}, "lowest_empty_level": {"over_the_film's_valence_edge_eV": 2.57, "share_on_the_guest": 0.71}, "film's_strain_energy_eV": 7.66}, "hops": [{"top_eV": 2.8, "neighbours_at_the_top_Å": "O 1.77, O 1.83, O 1.83, O 2.11, O 2.73, O 2.73", "next_site_eV": 1.6, "guest_moves_Å": 2.1, "film's_largest_move_Å": 0.7}, {"top_eV": 3.29, "neighbours_at_the_top_Å": "O 1.88, O 1.95, O 1.99, O 2.09, O 2.21, O 2.47, O 2.53, Hf 2.68", "next_site_eV": 1.89, "neighbours_there_Å": "O 1.82, O 1.83, O 1.90, O 1.98, O 2.08", "guest_moves_Å": 0.9, "film's_largest_move_Å": 2.2, "lesser_sites_passed": 1}, {"top_eV": 3.36, "next_site_eV": 2.15, "neighbours_there_Å": "O 1.86, O 1.95, O 1.95, O 2.07, O 2.08, O 2.18", "guest_moves_Å": 1.6, "film's_largest_move_Å": 0.8}, {"top_eV": 3.96, "neighbours_at_the_top_Å": "O 1.79, O 1.81, O 1.87, O 2.01", "next_site_eV": 2.06, "neighbours_there_Å": "O 1.90, O 1.98, O 2.02, O 2.07, O 2.07, O 2.25, O 2.54, Hf 2.55", "guest_moves_Å": 2.6, "film's_largest_move_Å": 0.7, "lesser_sites_passed": 2}, {"top_eV": 3.59, "neighbours_at_the_top_Å": "O 1.88, O 1.94, O 1.98, O 2.02, O 2.05, O 2.54", "next_site_eV": 1.45, "neighbours_there_Å": "O 1.82, O 1.91, O 1.97, O 2.03, O 2.11, O 2.13", "guest_moves_Å": 1.7, "film's_largest_move_Å": 2.2, "lesser_sites_passed": 2}, {"top_eV": 3.97, "neighbours_at_the_top_Å": "O 1.83, O 1.92, O 1.94, O 1.96, O 2.16, Hf 2.63, O 2.66", "next_site_eV": 2.27, "neighbours_there_Å": "O 1.90, O 1.98, O 2.06, O 2.16, O 2.19, O 2.27, O 2.28", "guest_moves_Å": 5.4, "film's_largest_move_Å": 1.2, "lesser_sites_passed": 5}], "film's_bonds_changed_at_the_end": {"broken": {"Hf–O": 14}, "made": {"Hf–O": 15}}, "lasting_change_in_the_film_eV": 0.94}}, "cell 2": {"search": "11 paths that a learned potential proposed, 372 pulls and 22 bands met 263 sites and 64 converged saddles, in 19,321 force calls, of which the last 4,332 gained little or nothing.", "r²SCAN": {"lowest_site": {"film's_bonds_changed": {"broken": {"Hf–O": 13}, "made": {"Hf–O": 14}}, "neighbours_Å": "O 1.89, O 1.92, O 1.96, O 2.03, O 2.20, O 2.23", "guest's_Bader_charge_e": 1.91, "guest's_Hirshfeld_moment_μB": 1.75, "highest_filled_level": {"over_the_film's_valence_edge_eV": 1.35, "share_on_the_guest": 0.76}, "lowest_empty_level": {"over_the_film's_valence_edge_eV": 2.54, "share_on_the_guest": 0.7}, "film's_strain_energy_eV": 4.4}, "highest_top": {"distance_from_the_lowest_site_Å": 4.3, "film's_bonds_changed_since_then": {"broken": {"Hf–O": 4}, "made": {"Hf–O": 4}}, "neighbours_Å": "O 1.81, O 1.86, O 1.89, O 1.93, O 2.60, O 2.78", "guest's_Bader_charge_e": 1.84, "cell's_moment_μB": 2.0, "guest's_Hirshfeld_moment_μB": 1.63, "highest_filled_level": {"over_the_film's_valence_edge_eV": 1.27, "share_on_the_guest": 0.64}, "lowest_empty_level": {"over_the_film's_valence_edge_eV": 2.89, "share_on_the_guest": 0.62}, "film's_strain_energy_eV": 6.57, "atoms_within_3.6_Å_of_the_guest_xyz": "O -0.76 1.64 -0.01; O -0.62 -0.50 -1.68; O 1.53 -1.08 -0.23; O -0.38 -0.56 1.80; O 0.96 1.55 1.85; Hf 1.58 -1.36 1.82; O -2.65 -0.33 0.76; Hf -1.41 1.45 -1.92; O -0.77 -2.69 0.06; Hf -1.27 1.54 2.05; Hf -1.84 -2.10 1.73; O 0.58 1.36 -3.03; Hf 0.66 -0.82 -3.24; Hf 0.99 -3.22 -0.66"}, "hops": [{"top_eV": 3.15, "top_is": "the highest point of a pull or a band, as no saddle converged", "neighbours_at_the_top_Å": "O 1.83, O 1.89, O 1.94, O 2.18, O 2.39", "next_site_eV": 1.75, "neighbours_there_Å": "O 1.79, O 1.95, O 1.97, O 2.07, O 2.23", "guest_moves_Å": 2.3, "film's_largest_move_Å": 1.3}, {"top_eV": 2.66, "neighbours_at_the_top_Å": "O 1.77, O 1.91, O 1.92, O 1.94, O 2.68, O 2.78", "next_site_eV": 1.97, "neighbours_there_Å": "O 1.83, O 1.93, O 1.93, O 2.03, O 2.09, O 2.17", "guest_moves_Å": 1.8, "film's_largest_move_Å": 1.0, "lesser_sites_passed": 1}, {"top_eV": 4.17, "neighbours_at_the_top_Å": "O 1.81, O 1.86, O 1.89, O 1.93, O 2.60, O 2.78", "next_site_eV": 1.95, "neighbours_there_Å": "O 1.86, O 2.02, O 2.04, O 2.07, O 2.13, O 2.13", "guest_moves_Å": 2.8, "film's_largest_move_Å": 0.9, "lesser_sites_passed": 1}, {"top_eV": 3.31, "top_is": "the highest point of a pull or a band, as no saddle converged", "neighbours_at_the_top_Å": "O 1.89, O 1.92, O 1.95, O 2.04, O 2.05, O 2.65", "next_site_eV": 0.6, "neighbours_there_Å": "O 1.99, O 2.00, O 2.03, O 2.04, O 2.04, O 2.07", "guest_moves_Å": 0.2, "film's_largest_move_Å": 1.4, "lesser_sites_passed": 2}, {"top_eV": 3.67, "neighbours_at_the_top_Å": "O 2.01, O 2.04, O 2.04, O 2.06, O 2.08, O 2.18", "next_site_eV": 3.01, "neighbours_there_Å": "O 2.06, O 2.06, O 2.07, O 2.08, O 2.17, O 2.18, O 2.23", "guest_moves_Å": 4.2, "film's_largest_move_Å": 1.4, "lesser_sites_passed": 5}, {"top_eV": 4.12, "neighbours_at_the_top_Å": "O 1.93, O 1.94, O 2.01, O 2.03, O 2.34, O 2.67", "next_site_eV": 3.04, "neighbours_there_Å": "O 1.90, O 1.92, O 1.96, O 2.00, O 2.20, O 2.21", "guest_moves_Å": 1.8, "film's_largest_move_Å": 1.6}], "film's_bonds_changed_at_the_end": {"broken": {"Hf–O": 17}, "made": {"Hf–O": 21}}, "lasting_change_in_the_film_eV": 0.13}}, "cell 3": {"search": "6 paths that a learned potential proposed, 314 pulls and 16 bands met 158 sites and 34 converged saddles, in 13,022 force calls, of which the last 5,243 gained little or nothing.", "r²SCAN": {"lowest_site": {"film's_bonds_changed": {"broken": {"Hf–O": 1}}, "guest's_Bader_charge_e": 1.87, "guest's_Hirshfeld_moment_μB": 1.73, "highest_filled_level": {"over_the_film's_valence_edge_eV": 1.3, "share_on_the_guest": 0.7}, "lowest_empty_level": {"over_the_film's_valence_edge_eV": 2.7, "share_on_the_guest": 0.73}, "film's_strain_energy_eV": 4.58, "atoms_within_3.6_Å_of_the_guest_xyz": "O 0.69 -1.21 -1.24; O 1.27 1.43 -0.28; O -0.83 0.97 -1.54; O 0.72 0.04 1.88; O -1.88 -0.02 0.97; Hf 0.20 -0.05 -3.01; Hf -1.01 -0.58 2.94; Hf -0.08 2.94 -1.17; Hf 1.71 2.07 1.75; O -1.36 -2.28 1.86; O 3.07 -1.15 0.40; Hf -2.77 -1.98 0.27; O -1.42 -2.98 -0.89; O 0.25 3.45 0.82; O 2.36 -0.05 -2.68"}, "highest_top": {"distance_from_the_lowest_site_Å": 8.1, "film's_bonds_changed_since_then": {"broken": {"Hf–O": 2}, "made": {"Hf–O": 2}}, "neighbours_Å": "O 1.88, O 1.92, O 1.93, O 1.99, O 2.36, O 2.40", "guest's_Bader_charge_e": 1.84, "cell's_moment_μB": 2.0, "guest's_Hirshfeld_moment_μB": 1.63, "highest_filled_level": {"over_the_film's_valence_edge_eV": 0.86, "share_on_the_guest": 0.68}, "lowest_empty_level": {"over_the_film's_valence_edge_eV": 2.49, "share_on_the_guest": 0.68}, "film's_strain_energy_eV": 5.64, "atoms_within_3.6_Å_of_the_guest_xyz": "O -0.11 -0.59 -1.78; O -0.32 1.33 1.35; O -1.24 -1.42 0.42; O 1.97 -0.21 -0.07; O -0.27 2.00 -1.23; O 0.64 -0.70 2.20; Hf 1.77 1.05 1.66; Hf -1.37 -0.31 2.49; Hf -2.08 -1.51 -1.58; Hf 1.96 -1.57 -1.92; Hf 0.25 1.01 -3.01; O -2.84 0.37 -1.75; O 0.40 -3.04 -1.49; O 1.72 2.89 0.71; O 2.17 0.35 -2.75"}, "hops": [{"neighbours_at_the_top_Å": "O 1.88, O 1.99, O 1.99, O 2.03, O 2.03", "neighbours_there_Å": "O 1.95, O 1.99, O 2.02, O 2.16, O 2.16, O 2.28", "guest_moves_Å": 0.4, "film's_largest_move_Å": 1.8}, {"neighbours_at_the_top_Å": "O 1.73, O 1.78, O 1.86", "guest_moves_Å": 2.8, "film's_largest_move_Å": 0.8}, {"guest_moves_Å": 2.4, "film's_largest_move_Å": 2.3, "lesser_sites_passed": 3}, {"neighbours_at_the_top_Å": "O 1.86, O 1.90, O 1.90, O 2.01, O 2.30, O 2.57", "guest_moves_Å": 4.0, "film's_largest_move_Å": 0.8, "lesser_sites_passed": 5}, {"neighbours_at_the_top_Å": "O 1.88, O 1.92, O 1.93, O 1.99, O 2.36, O 2.40", "neighbours_there_Å": "O 1.90, O 2.02, O 2.03, O 2.05, O 2.05, O 2.24", "guest_moves_Å": 3.5, "film's_largest_move_Å": 1.9, "lesser_sites_passed": 5}, {"neighbours_at_the_top_Å": "O 1.87, O 1.91, O 1.99, O 2.03, O 2.15, O 2.78", "guest_moves_Å": 0.8, "film's_largest_move_Å": 0.8}], "film's_bonds_changed_at_the_end": {"broken": {"Hf–O": 10}, "made": {"Hf–O": 6}}, "lasting_change_in_the_film_eV": 1.86}}, "cell 4": {"search": "26 paths that a learned potential proposed, 854 pulls and 24 bands met 409 sites and 133 converged saddles, in 37,828 force calls, of which the last 4,663 gained little or nothing. It had gone on from a lower site that was found after it first ended.", "r²SCAN": {"lowest_site": {"film's_bonds_changed": {"broken": {"Hf–O": 17}, "made": {"Hf–O": 23}}, "neighbours_Å": "O 1.92, O 1.95, O 1.96, O 1.97, O 2.03", "guest's_Bader_charge_e": 1.91, "guest's_Hirshfeld_moment_μB": 1.74, "highest_filled_level": {"over_the_film's_valence_edge_eV": 1.26, "share_on_the_guest": 0.73}, "lowest_empty_level": {"over_the_film's_valence_edge_eV": 2.65, "share_on_the_guest": 0.74}, "film's_strain_energy_eV": 3.81}, "highest_top": {"distance_from_the_lowest_site_Å": 9.0, "film's_bonds_changed_since_then": {"broken": {"Hf–O": 19}, "made": {"Hf–O": 14}}, "neighbours_Å": "O 1.79, O 1.88, O 1.90, O 2.02, O 2.19", "guest's_Bader_charge_e": 1.84, "cell's_moment_μB": 2.0, "guest's_Hirshfeld_moment_μB": 1.68, "highest_filled_level": {"over_the_film's_valence_edge_eV": 1.68, "share_on_the_guest": 0.71}, "lowest_empty_level": {"over_the_film's_valence_edge_eV": 3.09, "share_on_the_guest": 0.65}, "film's_strain_energy_eV": 5.85}, "hops": [{"top_eV": 2.86, "neighbours_at_the_top_Å": "O 1.81, O 1.89, O 2.03, O 2.50, O 2.55, O 2.69", "next_site_eV": 1.93, "neighbours_there_Å": "O 1.86, O 1.91, O 1.95, O 2.02, O 2.45", "guest_moves_Å": 2.9, "film's_largest_move_Å": 0.8, "lesser_sites_passed": 1}, {"top_eV": 2.87, "neighbours_at_the_top_Å": "O 1.76, O 1.85, O 1.91", "next_site_eV": 1.5, "neighbours_there_Å": "O 1.89, O 2.00, O 2.03, O 2.19, O 2.19, O 2.58", "guest_moves_Å": 2.4, "film's_largest_move_Å": 0.7}, {"top_eV": 2.63, "top_is": "the highest point of a pull or a band, as no saddle converged", "neighbours_at_the_top_Å": "O 1.82, O 1.86, O 1.86, O 2.02, O 2.72", "next_site_eV": 0.08, "neighbours_there_Å": "O 1.85, O 1.85, O 1.89, O 2.03", "guest_moves_Å": 2.7, "film's_largest_move_Å": 2.3, "lesser_sites_passed": 5}, {"top_eV": 2.64, "neighbours_at_the_top_Å": "O 1.89, O 1.94, O 1.96, O 2.23", "next_site_eV": 0.87, "neighbours_there_Å": "O 1.87, O 1.91, O 1.92, O 2.13", "guest_moves_Å": 1.6, "film's_largest_move_Å": 2.1, "lesser_sites_passed": 7}, {"top_eV": 2.3, "next_site_eV": 0.87, "neighbours_there_Å": "O 1.90, O 1.95, O 1.99, O 2.00, O 2.07, O 2.15", "guest_moves_Å": 3.5, "film's_largest_move_Å": 1.1, "lesser_sites_passed": 4}, {"top_eV": 2.9, "neighbours_at_the_top_Å": "O 1.79, O 1.88, O 1.90, O 2.02, O 2.19", "next_site_eV": 1.42, "neighbours_there_Å": "O 1.88, O 1.97, O 1.97, O 2.01, O 2.18, O 2.19", "guest_moves_Å": 3.7, "film's_largest_move_Å": 1.8, "lesser_sites_passed": 3}], "film's_bonds_changed_at_the_end": {"broken": {"Hf–O": 14}, "made": {"Hf–O": 10}}, "lasting_change_in_the_film_eV": 1.54}}}, "doubts": ["Some of these results are doubtful; see the notes after them."], "notes_on_the_results": {"doubts": ["In cell 1 the guest leaves the film damaged, so a lower way probably exists, which may be a collective one.", "In cell 3 the guest leaves the film damaged, so a lower way probably exists, which may be a collective one.", "In cell 4 the guest leaves the film damaged, so a lower way probably exists, which may be a collective one.", "In the single step over the highest top in cell 4, one of the film's atoms moves 0.9 Å, and the guest only 0.4 Å. That may be what frees the guest, or a lower chain may avoid it."]}, "run_times": ["further relaxations at one charge, in r²SCAN at the searches' cutoff, in our DFT code, 4 runs (109 atoms): 131 to 171 s each on one H100.", "a stretch of the search for hops, in r²SCAN at the searches' cutoff, in our DFT code, 15 runs (109 atoms): 278 to 4,220 s each on one H100.", "searches for saddles and their ends with a learned potential, and not DFT, 12 runs (109 atoms): 297 to 885 s each on one shared H100.", "saddles from proposed paths, in r²SCAN at the searches' cutoff, in our DFT code, 6 runs (109 atoms): 323 to 883 s each on one H100.", "relaxations of the film with the guest taken out, in r²SCAN at the searches' cutoff, in our DFT code, 6 runs (108 atoms): 269 to 908 s each on 4 vCPUs (AMD EPYC 9755).", "single points in r²SCAN, with the search for lower states, in our DFT code, 18 runs (108 to 109 atoms): 118 to 1,363 s each on 8 vCPUs (AMD EPYC 9755).", "single points in r²SCAN, then r²SCAN+rVV10, then PBEsol, with the search for lower states, in our DFT code, 12 runs (109 atoms): 334 to 708 s each on 8 vCPUs (AMD EPYC 9755).", "single points in HSE06, then DD-PBE0, with the search for lower states, in our DFT code, 12 runs (109 atoms): 39 to 66 s each on one H100.", "bands that could complete a lower chain, in r²SCAN at the searches' cutoff, in our DFT code, 4 runs (109 atoms): 112 to 146 s each on one H100."]}